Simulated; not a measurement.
{"formula": "LaScSi", "space_group": "I4/mmm", "property": "phonon spectrum", "method": {"name": "harmonic phonons by finite displacements in r²SCAN", "program": "The DFT code for the forces and phonopy 4.13 for the interpolation, with our own scripts for the force constants and sums", "known_error": "In our tests on crystals that r²SCAN makes magnetic metals, the highest optical frequency at Γ, without any longitudinal shift, was typically 4% from the measured one and at worst 19% (12 crystals), but it gave a stable ferromagnet (hcp Co) a large imaginary mode in two programs."}, "notes": ["The force constants are from frozen waves at 10 distinct wavevectors, on a superlattice that is at least 12 Å across.", "The electrons are smeared by 0.15 eV, which weakens any anomaly that comes from the Fermi surface.", "The sums over the modes are given whether or not the crystal survives to each temperature, and leave out anharmonicity, thermal expansion, the electrons' part and the spins' part.", "The k-points can move a metal's low modes far: in our tests a denser mesh raised one by half in one metal, and made a large imaginary one real in another.", "The spectrum is that of this magnetic state, and weak moments that the real metal lacks could hide an instability.", "An instability that the Fermi surface causes between the calculated wavevectors could be missed, as could a weak one to a uniform strain.", "The Debye temperature is that of a Debye spectrum with the same mean frequency, and can lie far from the usual one, which rests on the sound waves.", "The dispersion's lines are in the reciprocal axes of the conventional cell, and run from Γ up to the wave that doubles the primitive cell. A point with * is interpolated, which is least sure for the lowest branches, and can make a real mode imaginary.", "Wavevectors q are in the reciprocal axes of the conventional cell.", "The remaining notes are on the crystal's structure and ground state.", "r²SCAN can give a metal moments that are too large, or that the real one lacks, and can choose the wrong order."], "values": {"has_imaginary_modes": false, "highest_frequency_cm-1": 268, "optical_frequencies_at_gamma_cm-1": [90, 90, 111, 120, 120, 130, 153, 215, 215, 224, 224, 245, 248, 248, 256], "frequencies_at_zone_boundary_cm-1": {"q = (0, 0, 1)": [50, 50, 62, 62, 86, 89, 126, 128, 128, 149, 216, 216, 223, 223, 244, 244, 254, 254], "q = (1/2, 1/2, 0)": [69, 82, 84, 98, 98, 100, 100, 105, 142, 146, 216, 220, 222, 222, 222, 223, 225, 268], "q = (1/2, 0, 1/2)": [80, 92, 93, 95, 95, 108, 139, 144, 164, 166, 169, 203, 218, 220, 231, 243, 243, 253]}, "dispersion_cm-1": {"(ζ, 0, 0)": {"ζ = 0": [0, 0, 0, 90, 90, 111, 120, 120, 130, 153, 215, 215, 224, 224, 245, 248, 248, 256], "ζ = 1/4*": [55, 64, 82, 88, 95, 98, 132, 133, 140, 154, 213, 217, 220, 228, 235, 235, 239, 257], "ζ = 1/2": [81, 89, 93, 95, 98, 106, 139, 146, 164, 167, 169, 203, 218, 220, 231, 243, 243, 253], "ζ = 3/4*": [60, 72, 76, 84, 105, 107, 130, 131, 141, 146, 212, 218, 220, 230, 236, 238, 238, 255], "ζ = 1": [50, 50, 62, 62, 86, 89, 126, 128, 128, 149, 216, 216, 223, 223, 244, 244, 254, 254]}, "(ζ, ζ, 0)": {"ζ = 0": [0, 0, 0, 90, 90, 111, 120, 120, 130, 153, 215, 215, 224, 224, 245, 248, 248, 256], "ζ = 1/8*": [37, 40, 68, 89, 92, 105, 118, 131, 139, 154, 217, 217, 222, 226, 236, 239, 243, 259], "ζ = 1/4": [62, 76, 88, 94, 96, 105, 110, 134, 152, 173, 179, 221, 225, 226, 229, 234, 235, 263], "ζ = 3/8*": [75, 84, 94, 97, 98, 99, 104, 118, 139, 147, 211, 219, 222, 223, 225, 227, 230, 266], "ζ = 1/2": [69, 82, 84, 98, 98, 100, 100, 105, 142, 146, 216, 220, 222, 222, 222, 223, 225, 268]}, "(0, 0, ζ)": {"ζ = 0": [0, 0, 0, 90, 90, 111, 120, 120, 130, 153, 215, 215, 224, 224, 245, 248, 248, 256], "ζ = 1/4*": [14, 14, 26, 87, 87, 110, 122, 122, 129, 153, 215, 215, 224, 224, 246, 248, 248, 255], "ζ = 1/2": [28, 28, 51, 79, 79, 106, 125, 125, 128, 152, 215, 215, 224, 224, 246, 246, 249, 255], "ζ = 3/4*": [41, 41, 69, 69, 71, 99, 126, 127, 127, 150, 216, 216, 223, 223, 245, 245, 252, 254], "ζ = 1": [50, 50, 62, 62, 86, 89, 126, 128, 128, 149, 216, 216, 223, 223, 244, 244, 254, 254]}}, "density_of_states": {"bin_width_cm-1": 20, "percent_of_modes": [0, 0, 2, 6, 18, 10, 8, 9, 3, 2, 9, 23, 7, 2]}, "mean_frequency_cm-1": 161, "mean_frequency_by_element_cm-1": {"La": 96, "Sc": 166, "Si": 221}, "debye_temperature_of_the_mean_frequency_K": 309, "widest_gap_cm-1": 0, "zero_point_energy_meV_per_atom": 29.9, "vibrational_free_energy_meV_per_atom": {"50 K": 29, "100 K": 26, "200 K": 6, "298 K": -25, "600 K": -161, "1000 K": -402}, "vibrational_entropy_J_per_K_mol_atoms": {"50 K": 3.5, "100 K": 11.7, "200 K": 25.2, "298 K": 34.3, "600 K": 51.2, "1000 K": 63.9}, "isochoric_heat_capacity_J_per_K_mol_atoms": {"50 K": 7.5, "100 K": 16.2, "200 K": 22.0, "298 K": 23.6, "600 K": 24.6, "1000 K": 24.8}, "isochoric_specific_heat_at_298_K_J_per_g_K": 0.333, "mean_on_site_force_constant_N_per_m": {"La": 82, "Sc": 81, "Si": 83}, "rms_displacement_along_one_axis_at_298_K_Å": {"La": 0.085, "Sc": 0.097, "Si": 0.088}, "rms_displacement_along_one_axis_at_0_K_Å": {"La": 0.037, "Sc": 0.051, "Si": 0.054}, "rms_displacement_by_axis_at_298_K_Å": {"La": {"c": 0.082, "perpendicular to c": 0.087}, "Sc": {"c": 0.105, "perpendicular to c": 0.093}, "Si": {"c": 0.088, "perpendicular to c": 0.088}}}, "structure": {"cell": {"a": 4.352, "c": 16.28}, "sites": [["La", "4e", 0, 0, 0.177], ["Sc", "4c", 0, 0.5, 0], ["Si", "4e", 0, 0, 0.3826]], "relaxed_in": "r²SCAN", "starting_structure": "a calculated one from the Materials Project"}, "ground_state": {"method": "r²SCAN", "program": "dft", "energy_above_hull_meV_per_atom": 0, "magnetic_order": "ferromagnetic"}, "notes_on_the_results": {"notes": ["The zone's boundary is listed only where a wave doubles the cell. The softest mode there has 51% of its kinetic energy on La, 32% on Sc and 17% on Si, and moves the atoms mostly perpendicular to c.", "The spectrum has no gap wider than 6 cm⁻¹.", "The forces are those of its calculated ferromagnetic order at 0 K."]}, "run_times": {"this_property": ["r²SCAN single point (6 atoms, 576 k-points, spin-polarised): 28 s on 4 vCPUs (AMD EPYC).", "r²SCAN single point, 39 runs (spin-polarised): from 46 s (6 atoms, 576 k-points) to 4.8 min (24 atoms, 144 k-points) on 16 vCPUs (AMD EPYC), summing to 1.7 h.", "phonopy, phonon spectrum and thermal properties from given force constants (6 atoms): 2 s on 4 vCPUs (AMD EPYC).", "phonopy, phonon density of states from given force constants (6 atoms): 2 s on 4 vCPUs (AMD EPYC).", "phonopy, phonon dispersion from given force constants (6 atoms): 2 s on 4 vCPUs (AMD EPYC).", "Together these used 28 vCPU-hours."]}}